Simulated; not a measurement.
{"material": "amorphous B₀.₅Ga₀.₅O₀.₉₁N₀.₃₉ on Ge", "family": "amorphous insulators on silicon, germanium and other cubic channels", "design": {"channel": "Ge", "host": "B", "guest": "Ga", "share": 0.5, "nitrogen": 0.3}, "what": "one periodic stack of amorphous B₀.₅Ga₀.₅O₀.₉₁N₀.₃₉ and Ge(001), with two interfaces", "formula": "Ga36B36Ge88N32O76", "method": "A stack is periodic, with two abrupt interfaces on Ge(001), and has no native oxide, interlayer, hydrogen or fixed charge. The insulator has just enough extra anions to take the electrons of the faces' cut bonds. The insulator was melted and quenched between the faces by the learned potential PET-MAD, with every mass set to 25 u, under restraints that keep the channel whole, its back bonds free of anions, the anions apart and the film unpolarised. Then r²SCAN relaxed it for up to about eight steps at one k-point, with the channel's inner planes held, and lined up the two sides by the potentials at their atoms. The insulator's edges are medians over 6 cells of the glass alone, which PET-MAD quenched and r²SCAN relaxed. They are from PBE0 with 1/ε∞ of exact exchange, in one snapshot of PET-MAD's zero-point and 300 K vibrations. The channel's edges are HSE06's at r²SCAN's lattice, with the valence edge raised as spin–orbit coupling raises r²SCAN's. The code is our DFT code, but for the channel's lattice and spin–orbit shift and the glass's ε∞, which are VASP's.", "check_against_measurements": {"summary": "This method failed its check, against internal photoemission from one group on 12 channels and photoemission from seven groups on silicon. Between channels, a change in the insulator's conduction edge over the channel's valence edge was 0.68 eV off (root mean square), where 0.5 was allowed and predicting no change gives 0.70. A change of insulator was 0.69 eV off for electrons, against 0.64, and 0.87 for holes, against 0.92. Without silica, both were about twice as far off as predicting no change. Against internal photoemission, the conduction edges of insulators other than silica lay 0.5 eV too low on silicon, on average, and 0.5 eV too high on germanium. Barriers for holes were 0.7 eV too high on average, and Al₂O₃'s and HfO₂'s on silicon 0.9 to 2.3 eV too high. Nine of the alloy channels weren't compared, SiGe among them. The channel's gap, which the barrier for electrons subtracts, is unchecked, as are the density, the permittivity and the bonds.", "properties": {}}, "caveats": ["The potential feels no long-range field, and it sets where the ions near the interface end up, and so the interface's dipole. Melting eight pairs again in r²SCAN moved their mean barriers by up to 0.7 eV, and the standard errors leave that out.", "A stack has a gap if r²SCAN gives it over 0.3 eV at its one k-point. The others are averaged in, and the mean is unsound if they are the majority.", "By our own rule, a cell is partly crystallised if its cations' strongest Bragg peak is over half a perfect crystal's. Glassy ones have 0.15 to 0.4 of it, and some lie between.", "The hybrid's gaps of these glasses can miss those of real films by about 2 eV either way. Silica's is 9.9 eV against a measured 8.9 (Afanas'ev and Stesmans, 2000)."], "this_stack": {"electron_barrier_ev": 1.963, "hole_barrier_ev": 2.873, "r2scan_gap_at_one_k_point_ev": 0.336}, "mean_of_all_stacks": {"electron_barrier_ev": 2.144, "hole_barrier_ev": 2.695, "percent_with_a_gap": 50.0}, "partly_crystallised": false, "strongest_bragg_peak_of_the_cations": 0.177, "mean_atom_of_the_channel_faces": {"bonds_to_insulator_anions": 1.938, "bonds_to_insulator_cations": 0.0, "bonds_along_the_face": 0.0, "share_with_under_four_bonds": 0.062}, "largest_force_left_ev_angstrom": 0.133, "quench_ps": 14.4, "structure_from_learned_potential": {"lattice_angstrom": [[11.361, 0.0, 0.0], [0.0, 11.361, 0.0], [0.0, 0.0, 34.102]], "sites_fractional": [["Ge", 0.9543, 0.9709, 0.4167], ["Ge", 0.2666, 0.2818, 0.4159], ["Ge", 0.0175, 0.5134, 0.4089], ["Ge", 0.2027, 0.7553, 0.416], ["Ge", 0.515, 0.0191, 0.4267], ["Ge", 0.7334, 0.2324, 0.4181], ["Ge", 0.5434, 0.5673, 0.4255], ["Ge", 0.7678, 0.7603, 0.4079], ["Ge", 0.1276, 0.3716, 0.3708], ["Ge", 0.3884, 0.1351, 0.3784], ["Ge", 0.1117, 0.8938, 0.371], ["Ge", 0.3783, 0.6456, 0.3818], ["Ge", 0.622, 0.3904, 0.382], ["Ge", 0.8642, 0.1225, 0.374], ["Ge", 0.6231, 0.8902, 0.3759], ["Ge", 0.88, 0.6267, 0.3683], ["Ge", 0.9979, 0.2456, 0.3334], ["Ge", 0.257, 0.0115, 0.335], ["Ge", 0.0047, 0.7543, 0.3303], ["Ge", 0.2582, 0.5072, 0.3354], ["Ge", 0.5055, 0.2593, 0.3353], ["Ge", 0.7479, 1.0, 0.3315], ["Ge", 0.5026, 0.757, 0.3351], ["Ge", 0.7479, 0.4971, 0.3339], ["Ge", 0.125, 0.125, 0.2915], ["Ge", 0.375, 0.375, 0.2915], ["Ge", 0.125, 0.625, 0.2915], ["Ge", 0.375, 0.875, 0.2915], ["Ge", 0.625, 0.125, 0.2915], ["Ge", 0.875, 0.375, 0.2915], ["Ge", 0.625, 0.625, 0.2915], ["Ge", 0.875, 0.875, 0.2915], ["Ge", 0.0, 0.0, 0.2499], ["Ge", 0.25, 0.25, 0.2499], ["Ge", 0.0, 0.5, 0.2499], ["Ge", 0.25, 0.75, 0.2499], ["Ge", 0.5, 0.0, 0.2499], ["Ge", 0.75, 0.25, 0.2499], ["Ge", 0.5, 0.5, 0.2499], ["Ge", 0.75, 0.75, 0.2499], ["Ge", 0.125, 0.375, 0.2082], ["Ge", 0.375, 0.125, 0.2082], ["Ge", 0.125, 0.875, 0.2082], ["Ge", 0.375, 0.625, 0.2082], ["Ge", 0.625, 0.375, 0.2082], ["Ge", 0.875, 0.125, 0.2082], ["Ge", 0.625, 0.875, 0.2082], ["Ge", 0.875, 0.625, 0.2082], ["Ge", 0.0, 0.25, 0.1666], ["Ge", 0.25, 0.0, 0.1666], ["Ge", 0.0, 0.75, 0.1666], ["Ge", 0.25, 0.5, 0.1666], ["Ge", 0.5, 0.25, 0.1666], ["Ge", 0.75, 0.0, 0.1666], ["Ge", 0.5, 0.75, 0.1666], ["Ge", 0.75, 0.5, 0.1666], ["Ge", 0.125, 0.125, 0.1249], ["Ge", 0.375, 0.375, 0.1249], ["Ge", 0.125, 0.625, 0.1249], ["Ge", 0.375, 0.875, 0.1249], ["Ge", 0.625, 0.125, 0.1249], ["Ge", 0.875, 0.375, 0.1249], ["Ge", 0.625, 0.625, 0.1249], ["Ge", 0.875, 0.875, 0.1249], ["Ge", 0.0039, 0.9976, 0.086], ["Ge", 0.2516, 0.2489, 0.0838], ["Ge", 0.0006, 0.503, 0.0802], ["Ge", 0.245, 0.7556, 0.0804], ["Ge", 0.4991, 0.001, 0.0811], ["Ge", 0.7422, 0.2542, 0.0838], ["Ge", 0.4988, 0.4994, 0.0818], ["Ge", 0.7545, 0.7462, 0.0835], ["Ge", 0.1342, 0.3749, 0.0417], ["Ge", 0.373, 0.1323, 0.0397], ["Ge", 0.116, 0.8863, 0.0385], ["Ge", 0.3748, 0.6289, 0.0408], ["Ge", 0.6143, 0.3656, 0.038], ["Ge", 0.8717, 0.1199, 0.0509], ["Ge", 0.6291, 0.868, 0.0432], ["Ge", 0.8789, 0.6351, 0.0363], ["Ge", 0.9871, 0.2479, 0.0111], ["Ge", 0.2462, 0.011, 0.9968], ["Ge", 0.9723, 0.7948, 0.9919], ["Ge", 0.2685, 0.4894, 0.9986], ["Ge", 0.4662, 0.2714, 0.9906], ["Ge", 0.7712, 0.9868, 0.0073], ["Ge", 0.5262, 0.7266, 1.0], ["Ge", 0.7244, 0.5167, 0.0014], ["N", 0.0305, 0.2954, 0.5237], ["O", 0.1271, 0.6206, 0.4199], ["O", 0.5785, 0.4574, 0.8996], ["O", 0.5307, 0.4916, 0.5622], ["O", 0.6169, 0.6326, 0.6677], ["Ga", 0.4228, 0.0251, 0.601], ["O", 0.0845, 0.4306, 0.8861], ["N", 0.3785, 0.3998, 0.9709], ["B", 0.2891, 0.9701, 0.7554], ["O", 0.0174, 0.0545, 0.7485], ["O", 0.7041, 0.108, 0.5302], ["O", 0.1464, 0.7518, 0.5549], ["O", 0.1414, 0.815, 0.4613], ["N", 0.0781, 0.1636, 0.6107], ["N", 0.5492, 0.4294, 0.68], ["O", 0.1203, 0.2536, 0.9176], ["B", 0.8682, 0.3868, 0.9535], ["O", 0.989, 0.6362, 0.4988], ["Ga", 0.5897, 0.6923, 0.8386], ["O", 0.9018, 0.0672, 0.5679], ["Ga", 0.7881, 0.0463, 0.8698], ["Ga", 0.7242, 0.7208, 0.6354], ["B", 0.0406, 0.5336, 0.4898], ["O", 0.7985, 0.2792, 0.8258], ["Ga", 0.2189, 0.0817, 0.6837], ["Ga", 0.0173, 0.9926, 0.855], ["O", 0.6566, 0.9109, 0.5137], ["O", 0.7544, 0.7095, 0.9216], ["N", 0.9983, 0.4582, 0.4582], ["B", 0.4754, 0.604, 0.7771], ["O", 0.045, 0.7645, 0.9472], ["N", 0.5142, 0.5866, 0.4789], ["Ga", 0.4563, 0.2267, 0.5299], ["B", 0.6166, 0.5124, 0.6573], ["O", 0.3725, 0.1724, 0.5734], ["Ga", 0.4436, 0.4718, 0.9278], ["N", 0.9202, 0.1231, 0.8505], ["B", 0.8295, 0.8559, 0.733], ["O", 0.9284, 0.3461, 0.9225], ["B", 0.1627, 0.9215, 0.8124], ["O", 0.6948, 0.0973, 0.9818], ["B", 0.0667, 0.8368, 0.5588], ["O", 0.3848, 0.6601, 0.7581], ["B", 0.4311, 0.6799, 0.4919], ["O", 0.0904, 0.621, 0.8595], ["B", 0.1211, 0.1687, 0.9467], ["N", 0.245, 0.8889, 0.7805], ["O", 0.5694, 0.0407, 0.697], ["Ga", 0.1267, 0.9667, 0.4863], ["N", 0.5873, 0.3029, 0.8206], ["B", 0.392, 0.8613, 0.9461], ["B", 0.6945, 0.2169, 0.5481], ["N", 0.1407, 0.4905, 0.5152], ["O", 0.6852, 0.4847, 0.626], ["N", 0.3191, 0.0428, 0.7271], ["Ga", 0.0006, 0.0022, 0.6226], ["O", 0.6306, 0.8475, 0.8301], ["N", 0.0597, 0.034, 0.6778], ["B", 0.8318, 0.5881, 0.8422], ["O", 0.3126, 0.336, 0.6339], ["O", 0.354, 0.1719, 0.8712], ["Ga", 0.0257, 0.6964, 0.8179], ["O", 0.6786, 0.4947, 0.5147], ["O", 0.3788, 0.2156, 0.4831], ["Ga", 0.2524, 0.7272, 0.7707], ["O", 0.57, 0.5816, 0.7496], ["B", 0.0013, 0.9925, 0.7133], ["N", 0.8584, 0.8957, 0.9739], ["N", 0.4886, 0.573, 0.8166], ["O", 0.3776, 0.4016, 0.5288], ["O", 0.3727, 0.5854, 0.9], ["Ga", 0.7536, 0.3374, 0.6236], ["O", 0.6671, 0.7063, 0.5106], ["O", 0.7694, 0.9274, 0.7577], ["O", 0.412, 0.1784, 0.8048], ["O", 0.169, 0.0161, 0.8356], ["O", 0.1174, 0.5293, 0.6394], ["Ga", 0.9805, 0.5016, 0.6614], ["N", 0.8796, 0.838, 0.4386], ["O", 0.5, 0.2823, 0.7545], ["B", 0.4956, 0.2566, 0.7955], ["O", 0.3513, 0.9147, 0.5722], ["O", 0.9155, 0.2069, 0.717], ["N", 0.6053, 0.2995, 0.5377], ["O", 0.4472, 0.2436, 0.6793], ["O", 0.172, 0.3563, 0.5724], ["B", 0.8728, 0.6668, 0.6969], ["O", 0.8954, 0.914, 0.8811], ["B", 0.8333, 0.1277, 0.5947], ["B", 0.6256, 0.5974, 0.5016], ["O", 0.5324, 0.0006, 0.7603], ["Ga", 0.2408, 0.2019, 0.6031], ["Ga", 0.797, 0.3125, 0.702], ["O", 0.8715, 0.662, 0.8141], ["O", 0.181, 0.5625, 0.9637], ["O", 0.3047, 0.0796, 0.6378], ["N", 0.5835, 0.0063, 0.6117], ["B", 0.1154, 0.3804, 0.5377], ["Ga", 0.2963, 0.4652, 0.4869], ["Ga", 0.3567, 0.1205, 0.9212], ["Ga", 0.1907, 0.7054, 0.9408], ["N", 0.7754, 0.2353, 0.5812], ["N", 0.331, 0.5558, 0.5798], ["O", 0.5012, 0.7963, 0.9553], ["O", 0.4389, 0.9681, 0.9235], ["B", 0.0426, 0.6208, 0.7403], ["O", 0.64, 0.7887, 0.5953], ["N", 0.8966, 0.3574, 0.6572], ["Ga", 0.4592, 0.1374, 0.7272], ["O", 0.906, 0.5198, 0.8654], ["Ga", 0.7074, 0.5661, 0.9091], ["Ga", 0.3848, 0.9351, 0.5214], ["N", 0.4698, 0.7957, 0.502], ["N", 0.1102, 0.6514, 0.7704], ["Ga", 0.0033, 0.1915, 0.5626], ["N", 0.7953, 0.7378, 0.7206], ["B", 0.898, 0.2073, 0.8209], ["O", 0.4876, 0.7533, 0.8782], ["B", 0.0435, 0.3422, 0.9092], ["B", 0.3286, 0.2819, 0.6696], ["B", 0.6224, 0.0243, 0.5221], ["O", 0.2391, 0.2468, 0.6922], ["Ga", 0.7984, 0.8593, 0.9232], ["O", 0.4601, 0.0099, 0.8409], ["N", 0.2205, 0.0942, 0.9509], ["B", 0.6904, 0.229, 0.8225], ["O", 0.7773, 0.4698, 0.95], ["O", 0.8147, 0.2573, 0.4611], ["Ga", 0.6349, 0.7023, 0.7178], ["N", 0.2703, 0.0284, 0.4948], ["O", 0.8576, 0.6448, 0.6568], ["Ga", 0.676, 0.0749, 0.6521], ["O", 0.6272, 0.1301, 0.434], ["Ga", 0.9736, 0.1975, 0.6586], ["Ga", 0.2316, 0.4667, 0.6109], ["O", 0.3183, 0.4178, 0.437], ["N", 0.6655, 0.246, 0.6654], ["O", 0.3153, 0.6367, 0.4949], ["Ga", 0.5962, 0.0731, 0.9415], ["B", 0.5966, 0.8065, 0.5093], ["B", 0.607, 0.4259, 0.5387], ["O", 0.6833, 0.6432, 0.4293], ["B", 0.2852, 0.143, 0.4782], ["N", 0.3146, 0.784, 0.9189], ["O", 0.6048, 0.5993, 0.9793], ["B", 0.5574, 0.9487, 0.7235], ["O", 0.0622, 0.8541, 0.8195], ["Ga", 0.9789, 0.7813, 0.4795], ["Ga", 0.5319, 0.9161, 0.8773], ["N", 0.7078, 0.5761, 0.8518], ["N", 0.9729, 0.5956, 0.7102], ["O", 0.0209, 0.8859, 0.5223], ["O", 0.0262, 0.1558, 0.9714], ["O", 0.7133, 0.8827, 0.65], ["O", 0.8861, 0.3561, 0.9914], ["N", 0.4908, 0.197, 0.9442], ["Ga", 0.5875, 0.4229, 0.7343], ["B", 0.9629, 0.1618, 0.7515], ["O", 0.7402, 0.3936, 0.742], ["O", 0.0123, 0.0405, 0.458], ["O", 0.1997, 0.1897, 0.4519], ["N", 0.8484, 0.0931, 0.6357], ["O", 0.6873, 0.1027, 0.8223], ["B", 0.5557, 0.3058, 0.6721], ["B", 0.6385, 0.893, 0.6165], ["Ga", 0.9485, 0.3167, 0.478], ["B", 0.4072, 0.1165, 0.8417], ["Ga", 0.2261, 0.6251, 0.5444], ["B", 0.3911, 0.7038, 0.8989], ["O", 0.9567, 0.2214, 0.7859], ["O", 0.0312, 0.8736, 0.5945], ["O", 0.5482, 0.8339, 0.7175], ["O", 0.3336, 0.8897, 0.9823], ["B", 0.0269, 0.5257, 0.8707], ["O", 0.5064, 0.0546, 0.5219], ["Ga", 0.653, 0.9628, 0.794], ["N", 0.6744, 0.9795, 0.9031], ["B", 0.4117, 0.4827, 0.5581], ["Ga", 0.5864, 0.4562, 0.8415], ["O", 0.932, 0.8948, 0.7135]]}, "structure_after_r2scan": {"lattice_angstrom": [[11.361, 0.0, 0.0], [0.0, 11.361, 0.0], [0.0, 0.0, 34.102]], "sites_fractional": [["Ge", 0.9505, 0.9622, 0.4193], ["Ge", 0.2643, 0.2678, 0.4156], ["Ge", 0.0144, 0.5, 0.4077], ["Ge", 0.1969, 0.7424, 0.4157], ["Ge", 0.5087, 0.0135, 0.4314], ["Ge", 0.7296, 0.2216, 0.4186], ["Ge", 0.5392, 0.555, 0.4256], ["Ge", 0.7633, 0.7528, 0.4095], ["Ge", 0.1285, 0.3629, 0.369], ["Ge", 0.3885, 0.1238, 0.3773], ["Ge", 0.1098, 0.8891, 0.3725], ["Ge", 0.3776, 0.6383, 0.3819], ["Ge", 0.6223, 0.3833, 0.3825], ["Ge", 0.8624, 0.1134, 0.3748], ["Ge", 0.6174, 0.8866, 0.3766], ["Ge", 0.878, 0.6209, 0.3683], ["Ge", 0.9937, 0.2401, 0.3332], ["Ge", 0.2535, 0.0076, 0.3347], ["Ge", 0.0026, 0.7519, 0.3313], ["Ge", 0.2562, 0.5046, 0.3354], ["Ge", 0.5025, 0.2555, 0.3357], ["Ge", 0.7436, 0.9942, 0.3321], ["Ge", 0.5008, 0.7534, 0.3352], ["Ge", 0.7446, 0.494, 0.3338], ["Ge", 0.125, 0.125, 0.2915], ["Ge", 0.375, 0.375, 0.2915], ["Ge", 0.125, 0.625, 0.2915], ["Ge", 0.375, 0.875, 0.2915], ["Ge", 0.625, 0.125, 0.2915], ["Ge", 0.875, 0.375, 0.2915], ["Ge", 0.625, 0.625, 0.2915], ["Ge", 0.875, 0.875, 0.2915], ["Ge", 0.0, 0.0, 0.2499], ["Ge", 0.25, 0.25, 0.2499], ["Ge", 0.0, 0.5, 0.2499], ["Ge", 0.25, 0.75, 0.2499], ["Ge", 0.5, 0.0, 0.2499], ["Ge", 0.75, 0.25, 0.2499], ["Ge", 0.5, 0.5, 0.2499], ["Ge", 0.75, 0.75, 0.2499], ["Ge", 0.125, 0.375, 0.2082], ["Ge", 0.375, 0.125, 0.2082], ["Ge", 0.125, 0.875, 0.2082], ["Ge", 0.375, 0.625, 0.2082], ["Ge", 0.625, 0.375, 0.2082], ["Ge", 0.875, 0.125, 0.2082], ["Ge", 0.625, 0.875, 0.2082], ["Ge", 0.875, 0.625, 0.2082], ["Ge", 0.0, 0.25, 0.1666], ["Ge", 0.25, 0.0, 0.1666], ["Ge", 0.0, 0.75, 0.1666], ["Ge", 0.25, 0.5, 0.1666], ["Ge", 0.5, 0.25, 0.1666], ["Ge", 0.75, 0.0, 0.1666], ["Ge", 0.5, 0.75, 0.1666], ["Ge", 0.75, 0.5, 0.1666], ["Ge", 0.125, 0.125, 0.1249], ["Ge", 0.375, 0.375, 0.1249], ["Ge", 0.125, 0.625, 0.1249], ["Ge", 0.375, 0.875, 0.1249], ["Ge", 0.625, 0.125, 0.1249], ["Ge", 0.875, 0.375, 0.1249], ["Ge", 0.625, 0.625, 0.1249], ["Ge", 0.875, 0.875, 0.1249], ["Ge", 0.0025, 0.999, 0.0864], ["Ge", 0.2529, 0.2477, 0.0845], ["Ge", 0.0015, 0.5022, 0.081], ["Ge", 0.245, 0.7555, 0.081], ["Ge", 0.4995, 0.0006, 0.0823], ["Ge", 0.7427, 0.2529, 0.084], ["Ge", 0.4997, 0.4981, 0.082], ["Ge", 0.7577, 0.743, 0.0843], ["Ge", 0.1355, 0.3739, 0.0426], ["Ge", 0.3749, 0.131, 0.0403], ["Ge", 0.115, 0.8869, 0.0391], ["Ge", 0.3746, 0.6281, 0.0413], ["Ge", 0.6157, 0.3638, 0.0377], ["Ge", 0.8699, 0.1181, 0.0498], ["Ge", 0.6312, 0.8671, 0.0459], ["Ge", 0.8827, 0.6333, 0.0364], ["Ge", 0.9892, 0.2476, 0.012], ["Ge", 0.2468, 0.0108, 0.9984], ["Ge", 0.9724, 0.7946, 0.9931], ["Ge", 0.2705, 0.4861, 0.0001], ["Ge", 0.469, 0.267, 0.9913], ["Ge", 0.768, 0.9818, 0.0077], ["Ge", 0.5291, 0.7282, 0.003], ["Ge", 0.7264, 0.5168, 0.0034], ["N", 0.0221, 0.2758, 0.5231], ["O", 0.1226, 0.6075, 0.4195], ["O", 0.576, 0.4484, 0.8994], ["O", 0.5215, 0.4654, 0.5622], ["O", 0.6033, 0.6119, 0.6662], ["Ga", 0.4051, 0.0063, 0.599], ["O", 0.091, 0.4299, 0.8843], ["N", 0.3797, 0.3956, 0.9727], ["B", 0.284, 0.9552, 0.7546], ["O", 0.0067, 0.0363, 0.7479], ["O", 0.6996, 0.0847, 0.5304], ["O", 0.1114, 0.7026, 0.5594], ["O", 0.1373, 0.7999, 0.4614], ["N", 0.0633, 0.149, 0.6101], ["N", 0.537, 0.409, 0.6786], ["O", 0.1246, 0.2586, 0.9198], ["B", 0.8718, 0.3903, 0.9547], ["O", 0.9804, 0.6116, 0.4942], ["Ga", 0.5899, 0.6806, 0.8392], ["O", 0.8952, 0.042, 0.5687], ["Ga", 0.7852, 0.0346, 0.8688], ["Ga", 0.7057, 0.6985, 0.6319], ["B", 0.0366, 0.51, 0.4872], ["O", 0.7928, 0.2653, 0.8255], ["Ga", 0.2077, 0.0657, 0.6826], ["Ga", 0.0115, 0.9788, 0.8532], ["O", 0.6519, 0.8873, 0.5152], ["O", 0.7543, 0.7008, 0.9209], ["N", 0.0001, 0.4329, 0.4554], ["B", 0.4702, 0.5879, 0.7771], ["O", 0.0508, 0.7644, 0.9496], ["N", 0.5079, 0.567, 0.4791], ["Ga", 0.4493, 0.2044, 0.5288], ["B", 0.6041, 0.4916, 0.6558], ["O", 0.359, 0.1532, 0.5713], ["Ga", 0.4392, 0.4562, 0.9268], ["N", 0.918, 0.1117, 0.8496], ["B", 0.8183, 0.8371, 0.7309], ["O", 0.9355, 0.3585, 0.9234], ["B", 0.1564, 0.9067, 0.8109], ["O", 0.6788, 0.0851, 0.9838], ["B", 0.0594, 0.8082, 0.561], ["O", 0.3733, 0.6366, 0.7599], ["B", 0.425, 0.661, 0.4918], ["O", 0.092, 0.6102, 0.8502], ["B", 0.1221, 0.1707, 0.948], ["N", 0.2414, 0.8739, 0.7801], ["O", 0.5619, 0.0204, 0.6972], ["Ga", 0.1217, 0.9509, 0.488], ["N", 0.5819, 0.2876, 0.8199], ["B", 0.3973, 0.8602, 0.9487], ["B", 0.6897, 0.1946, 0.5473], ["N", 0.1355, 0.4682, 0.5133], ["O", 0.6743, 0.4637, 0.6248], ["N", 0.3106, 0.0273, 0.7258], ["Ga", 0.9921, 0.9846, 0.621], ["O", 0.6285, 0.8365, 0.831], ["N", 0.049, 0.0176, 0.6773], ["B", 0.8305, 0.5746, 0.8395], ["O", 0.3039, 0.3172, 0.6326], ["O", 0.3501, 0.1617, 0.8714], ["Ga", 0.0148, 0.6876, 0.8111], ["O", 0.6696, 0.4708, 0.5148], ["O", 0.3839, 0.19, 0.4797], ["Ga", 0.244, 0.7137, 0.7671], ["O", 0.559, 0.5631, 0.748], ["B", 0.9909, 0.9745, 0.7124], ["N", 0.8549, 0.8901, 0.9742], ["N", 0.4913, 0.5627, 0.8168], ["O", 0.3704, 0.3785, 0.5271], ["O", 0.3699, 0.5769, 0.9018], ["Ga", 0.7432, 0.3163, 0.6226], ["O", 0.6589, 0.6821, 0.5134], ["O", 0.7587, 0.9082, 0.7562], ["O", 0.4063, 0.1624, 0.8051], ["O", 0.1675, 0.994, 0.837], ["O", 0.1082, 0.5048, 0.6389], ["Ga", 0.968, 0.4804, 0.659], ["N", 0.8773, 0.8267, 0.4402], ["O", 0.4917, 0.2642, 0.754], ["B", 0.4893, 0.2402, 0.7951], ["O", 0.3325, 0.895, 0.5703], ["O", 0.8996, 0.1842, 0.7164], ["N", 0.5989, 0.2754, 0.5383], ["O", 0.436, 0.2233, 0.6784], ["O", 0.1633, 0.3364, 0.5715], ["B", 0.8587, 0.6508, 0.6926], ["O", 0.8924, 0.9039, 0.8812], ["B", 0.8232, 0.102, 0.5946], ["B", 0.6176, 0.5749, 0.5025], ["O", 0.5229, 0.9847, 0.7605], ["Ga", 0.2263, 0.1865, 0.6009], ["Ga", 0.7846, 0.2918, 0.7007], ["O", 0.8608, 0.6534, 0.8115], ["O", 0.1796, 0.559, 0.9662], ["O", 0.2899, 0.0631, 0.636], ["N", 0.5648, 0.9863, 0.6113], ["B", 0.1089, 0.3591, 0.5363], ["Ga", 0.2918, 0.448, 0.4858], ["Ga", 0.3552, 0.1187, 0.9221], ["Ga", 0.196, 0.7031, 0.9446], ["N", 0.7741, 0.2148, 0.58], ["N", 0.3225, 0.5345, 0.5776], ["O", 0.5102, 0.8053, 0.9592], ["O", 0.4392, 0.9662, 0.9247], ["B", 0.0317, 0.6094, 0.7341], ["O", 0.6149, 0.7681, 0.5936], ["N", 0.8846, 0.3363, 0.6565], ["Ga", 0.4507, 0.12, 0.7259], ["O", 0.9113, 0.5046, 0.8593], ["Ga", 0.7061, 0.557, 0.9088], ["Ga", 0.379, 0.9143, 0.5203], ["N", 0.4648, 0.7752, 0.5029], ["N", 0.0982, 0.6467, 0.7635], ["Ga", 0.9814, 0.18, 0.5631], ["N", 0.7833, 0.721, 0.7175], ["B", 0.8922, 0.1938, 0.8198], ["O", 0.493, 0.741, 0.8811], ["B", 0.0494, 0.3471, 0.9095], ["B", 0.3176, 0.263, 0.6682], ["B", 0.6174, 0.0008, 0.5232], ["O", 0.2282, 0.2301, 0.6911], ["Ga", 0.7943, 0.8517, 0.9235], ["O", 0.4542, 0.9958, 0.8423], ["N", 0.2205, 0.0957, 0.9528], ["B", 0.6851, 0.2147, 0.8213], ["O", 0.7762, 0.4682, 0.9515], ["O", 0.8108, 0.2408, 0.4618], ["Ga", 0.6229, 0.6849, 0.7155], ["N", 0.2675, 0.0103, 0.493], ["O", 0.842, 0.6278, 0.6529], ["Ga", 0.6631, 0.0525, 0.651], ["O", 0.6222, 0.1231, 0.4352], ["Ga", 0.9617, 0.1769, 0.6578], ["Ga", 0.2237, 0.4481, 0.6095], ["O", 0.318, 0.402, 0.4362], ["N", 0.6535, 0.2252, 0.6637], ["O", 0.3083, 0.6199, 0.4941], ["Ga", 0.5896, 0.0653, 0.941], ["B", 0.5906, 0.7837, 0.5109], ["B", 0.5986, 0.4016, 0.5385], ["O", 0.6738, 0.6391, 0.4298], ["B", 0.2841, 0.1239, 0.4763], ["N", 0.3242, 0.7752, 0.9233], ["O", 0.6091, 0.603, 0.9831], ["B", 0.5474, 0.9299, 0.7241], ["O", 0.0502, 0.8458, 0.8149], ["Ga", 0.9785, 0.7618, 0.4799], ["Ga", 0.5324, 0.9054, 0.8779], ["N", 0.709, 0.5623, 0.8522], ["N", 0.9573, 0.5778, 0.7061], ["O", 0.0245, 0.8615, 0.5239], ["O", 0.0252, 0.1565, 0.9717], ["O", 0.6944, 0.859, 0.6479], ["O", 0.8889, 0.3568, 0.9924], ["N", 0.4907, 0.1967, 0.9438], ["Ga", 0.5752, 0.405, 0.7328], ["B", 0.9514, 0.1431, 0.7504], ["O", 0.7272, 0.3732, 0.7405], ["O", 0.0064, 0.03, 0.4614], ["O", 0.1966, 0.1778, 0.4522], ["N", 0.8354, 0.0694, 0.6356], ["O", 0.6838, 0.0882, 0.8209], ["B", 0.544, 0.2855, 0.6704], ["B", 0.6171, 0.8719, 0.6152], ["Ga", 0.9518, 0.2903, 0.4751], ["B", 0.402, 0.1028, 0.8422], ["Ga", 0.2164, 0.6024, 0.5426], ["B", 0.3954, 0.6941, 0.9018], ["O", 0.9485, 0.2061, 0.7843], ["O", 0.0347, 0.8537, 0.5965], ["O", 0.5339, 0.8144, 0.7196], ["O", 0.3347, 0.8897, 0.9842], ["B", 0.0316, 0.517, 0.8646], ["O", 0.5015, 0.032, 0.5235], ["Ga", 0.6462, 0.948, 0.7931], ["N", 0.673, 0.972, 0.9035], ["B", 0.4031, 0.4593, 0.5569], ["Ga", 0.5876, 0.4429, 0.8404], ["O", 0.9221, 0.8765, 0.7123]]}, "definitions": "The barrier for holes is the channel's valence edge less the insulator's, and that for electrons is the insulator's conduction edge less the channel's. By our own rule, the glass's valence edge passes over one filled level for every 20 anions, which in oxides usually puts it 0.2 to 0.7 eV under the highest, and with nitrogen can put it further. Its conduction edge passes over up to as many empty levels that are spread over fewer than ten atoms.", "run_times": ["r²SCAN and HSE06 on the channel's crystal in our DFT code (8 atoms): 44 s on 16 vCPUs (Intel Xeon).", "melt, quench and vibrations of the glass with PET-MAD, 6 runs (134 atoms): 4,200 to 6,665 s each on 4 vCPUs (AMD EPYC).", "r²SCAN relaxation of the glass in our DFT code, 6 runs (134 atoms): 223 to 1,014 s each on 16 vCPUs (AMD EPYC, Intel Xeon).", "levels of the glass in our DFT code, once with HSE06 and twice with dielectric-dependent PBE0, 6 runs (134 atoms): 351 to 719 s each on 16 vCPUs (AMD EPYC, Intel Xeon).", "melt and quench of the insulator on the channel with PET-MAD, 10 runs (268 atoms): 950 to 1,632 s each on 16 vCPUs (AMD EPYC, Intel Xeon).", "r²SCAN relaxation of the stack in our DFT code, 10 runs (268 atoms): 263 to 537 s each on 16 vCPUs (AMD EPYC, Intel Xeon)."]}